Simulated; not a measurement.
{"formula": "Hf4MnGa3", "space_group": "Pmm2", "property": "magnetic ground state among collinear orders", "method": {"name": "r²SCAN", "program": "dft", "known_error": "On metals of V to Ni other than oxides and halides in our tests, it told rightly whether a magnet has a net moment or is an antiferromagnet in 82 of 96, made strong magnets' net moments 14% too large on average, and gave moments to 13 of 22 that have no magnetic order. Its competing phases and elements may have used any of our builds. Put on one zero, their energies agreed within 0.13 meV per atom in nine of ten, but about one magnetic run in fifty ended in another state."}, "notes": ["The moments are spins alone, and a site's is that within a sphere whose radius is about 0.4 of its atom's shortest bond.", "A label such as Hf1 counts that element's sites, in the structure's order.", "The values with spin–orbit coupling rest on a further run, with no atom moved and the spins started along c. All the others leave it out.", "Plain r²SCAN's moments in the antiferromagnetic metals that we tested were about right where the measured ones are large, but 1 to 2 μB too high where those are about 2 μB or less. Plain r²SCAN also gives moments, small or large, to many metals that have no magnetic order."], "caution": "Some of these results are doubtful; see the notes after them.", "structure": {"cell": {"a": 3.739, "b": 3.864, "c": 10.182}, "sites": [["Hf", "1a", 0, 0, 0], ["Hf", "1b", 0, 0.5, 0.2982], ["Hf", "1c", 0.5, 0, 0.5026], ["Hf", "1d", 0.5, 0.5, 0.7969], ["Mn", "1a", 0, 0, 0.7285], ["Ga", "1b", 0, 0.5, 0.5708], ["Ga", "1c", 0.5, 0, 0.2291], ["Ga", "1d", 0.5, 0.5, 0.0736]], "relaxed_in": "r²SCAN", "starting_structure": "a calculated one from the Alexandria database"}, "values": {"magnetic_order": "antiferromagnetic", "kind_of_order_is_decided_in_this_method": true, "net_moment_μB_per_formula_unit": 0.0, "site_moments_μB": {"Hf1": [0.1, -0.1], "Hf3": [0.08, -0.08], "Hf4": [0.34, -0.34], "Mn": [3.09, -3.09]}, "with_spin_orbit": {"sizes_of_spin_moments_μB": {"Hf": {"from": 0.01, "to": 0.33}, "Mn": 3.09}}, "without_it_on_the_same_k_points": {"sizes_of_spin_moments_μB": {"Hf": {"from": 0.01, "to": 0.33}, "Mn": 3.1}}, "list_of_orders": [{"order": "the ground state's order (spins opposed in none of the Mn–Mn pairs at 3.73 Å, none at 3.87 Å and all at 10.20 Å)", "energy_meV_per_magnetic_atom": -7.3}, {"order": "spins opposed in none of the Mn–Mn pairs at 3.73 Å, none at 3.87 Å and half at 10.20 Å", "energy_meV_per_magnetic_atom": -4.4}, {"order": "parallel spins", "energy_meV_per_magnetic_atom": 0}, {"order": "spins opposed in none of the Mn–Mn pairs at 3.73 Å, half at 3.87 Å and none at 10.20 Å", "energy_meV_per_magnetic_atom": 51}, {"order": "spins opposed in all of the Mn–Mn pairs at 3.73 Å, all at 3.87 Å and none at 10.20 Å", "energy_meV_per_magnetic_atom": 62}]}, "ground_state": {"method": "r²SCAN", "program": "dft", "energy_above_hull_meV_per_atom": 71}, "notes_on_the_results": {"notes": ["By their coarse meshes of k-points, the list's energies can be several meV off.", "Spins are parallel out to 8.59 Å, and opposed in all of the Mn–Mn pairs at 10.18 Å and in none at 10.75 Å. The spins form alternating (001) layers, 10.2 Å apart.", "This is the lowest state found from 15 collinear starts. The list's distances and energies, per Mn, are from rougher runs with fewer k-points, on the structure relaxed from parallel spins. With the two compared states relaxed and with the full k-points, this state lies 6.8 meV per Mn below parallel spins. The list leaves out further states, from +75 up."]}}